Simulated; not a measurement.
{"formula": "NaGaCl4", "space_group": "P2_12_12_1", "property": "barrier to an ion's migration", "of": {"ion": "Cl", "charge": -1, "mechanism": "vacancy", "path": "the easiest"}, "method": {"name": "HSE06 in a supercell, on paths from nudged elastic bands in the learned potential PET-MAD", "program": "The DFT code, with UPET 0.3.1 and ASE 3.30 for the paths", "known_error": "In our tests on 21 barriers of charged defects in insulators, nearly all of them vacancies, HSE06 missed the measured one by 0.16 eV on average and was too low in 17, where r²SCAN missed by 0.13 eV."}, "notes": ["The barrier is the least energy, above the lowest form of one isolated vacancy, at which the hops that were found join into an endless path. The energy to make the vacancy, its binding to other defects, and zero-point motion are left out.", "The potential's own figures and the size corrections come from structures that the learned potential PET-MAD relaxed and DFT didn't. The potential was trained on r²SCAN, and has no notion of charge.", "Each energy has its own size correction, for the strain between the defect and its periodic copies, which the potential finds in a cell of 288 atoms.", "HSE06 samples the supercell's whole zone with one special k-point.", "An element's sites are numbered in the order in which the structure lists them.", "The search follows a limited number of forms and hops, and can miss a lower path.", "Fixed settings of the search for hops, unless a run says otherwise: BFGS relaxes the defect's forms to 0.015 eV/Å or for 150 steps, whichever comes first. Each hop is first relaxed halfway along, in up to 5 of the roomiest ways past the atoms in between. Only hops that may bear on a barrier, and a few more, get a band, by one of those ways. Another way gets one only if its middle lies below that band's top, so a lower way can be missed. A band starts with 5 to 9 images between its ends, and has springs of 1 eV/Å² and the improved tangent. FIRE moves it to 0.3 eV/Å or for 25 steps, and then, with its top image climbing and looser limits for the others, to 0.04 eV/Å or for 80 steps. A band that passes a resting place is split there. A top image that hasn't settled is then moved on its own, by BFGS. A hop is given up if its ends relax to other places, if over 0.12 eV/Å is left on its top image, or if an atom jumps over 2.2 Å between images. In a larger cell BFGS relaxes each form and saddle to 0.01 eV/Å or for 110 steps, with a saddle kept from moving along its unstable mode, or along its band if none is found. It counts as lost there if its fastest atom's distance to one of its 4 nearest neighbours changes by over 0.3 Å. Any band still running 120 minutes into the search is stopped, and so is any relaxation at 180 minutes.", "Fixed settings of the denser bands in PET-MAD: up to 12 hops that still have no saddle, and may decide the easiest path or the barrier that was asked for, get such bands from two starts, and keep the lower. Those have 7 to 35 images between their ends, whatever number the run has set, and springs of 5 eV/Å². FIRE moves them whole for up to 250 steps, and only then do their top images climb, by BFGS. They are given up 220 minutes into the search, and in this potential the search's other two limits on time are 180 minutes longer than usual.", "Fixed settings of DFT's correction of a hop: it takes up to 10 quasi-Newton steps, which start from the potential's force constants and move no atom over 0.2 Å. They end once the next is predicted to change the energy by under 0.02 eV, or 0.06 after the last that is allowed, and that change is added. A saddle whose first forces reach 0.15 eV/Å (rms) is also tested by a step off it, if any step is left. HSE06 takes its own such steps after the semilocal functional's, from that one's geometry and force constants wherever it has settled the cell.", "The remaining notes are on the crystal's structure and ground state.", "The gap of a halide in r²SCAN+rVV10 is typically 25 to 35% too narrow, by our tests."], "caution": "Some of these results are doubtful; see the notes after them.", "structure": {"cell": {"a": 6.125, "b": 9.675, "c": 10.06}, "sites": [["Na", "4a", 0.0594, 0.0373, 0.3684], ["Ga", "4a", 0.0339, 0.7369, 0.7128], ["Cl", "4a", 0.1371, 0.5586, 0.5966], ["Cl", "4a", 0.1722, 0.7293, 0.913], ["Cl", "4a", 0.1751, 0.9246, 0.6245], ["Cl", "4a", 0.1769, 0.7568, 0.2844]], "relaxed_in": "r²SCAN+rVV10", "starting_structure": "a calculated one from the Materials Project"}, "values": {"barrier_eV": 0.53, "path_crosses_the_crystal": "along b", "hops_calculated_in_DFT": [{"between": "Cl3 and Cl1", "length_Å": 3.63, "saddle_above_the_lowest_form_eV": 0.52}, {"between": "Cl3 and Cl1", "length_Å": 3.56, "saddle_above_the_lowest_form_eV": 0.53}], "energy_above_the_lowest_form_eV": {"Cl3": 0.0, "Cl1": 0.04, "Cl2": 0.37}, "neighbours_of_the_moving_ion": {"at_the_limiting_saddle": "1 Ga at 2.11 Å", "nearest_other_atom_there": "Cl at 3.28 Å", "nearest_Ga_there_had_they_not_moved": "1.41 Å", "nearest_Ga_when_it_is_on_its_lattice_site": "1 at 2.18 Å"}, "size_correction_in_the_barrier_eV": 0.01, "by_the_learned_potential_alone": {"barrier_eV": 0.55, "energies_along_the_limiting_hop_without_size_correction_eV": [0.0, 0.06, 0.2, 0.34, 0.46, 0.54, 0.27, 0.1, 0.01], "limiting_hop_bows_by_Å": 0.2}}, "ground_state": {"method": "r²SCAN+rVV10", "program": "dft", "energy_above_hull_meV_per_atom": 0, "magnetic_order": "none"}, "notes_on_the_results": {"notes": ["The supercell has 48 atoms and repeats every 11.5 Å, with the crystal's lattice held. The vacancy is made by removing Cl⁻, against a uniform background charge, so no polaron goes with it. The lattice is r²SCAN+rVV10's, and HSE06's own could give another barrier. Nothing is added to HSE06 for the dispersion forces that the ground state's method has. The potential has no notion of charge, so its own energies may be those of another charge.", "As the potential relaxes it, without DFT, the vacancy is lowest at Cl3 (1 atom of Ga has moved 1.3 Å). It is 0.03 eV higher at Cl1 (1 atom of Ga has moved 1.3 Å), 0.34 eV higher at Cl2 (1 atom of Ga has moved 1.5 Å) and 0.54 eV higher at Cl4 (1 atom of Ga has moved 1.3 Å).", "The potential, which knows no charge, moves atoms of another element by over 0.7 Å, so DFT also started the charged vacancy without that move. From both starts DFT left those atoms in the same places, to within 0.6 Å, though these needn't be where the potential put them.", "For comparison, r²SCAN+rVV10 by the DFT code puts the limiting saddle 0.55 eV above the same form of the vacancy, with the same correction for the cell's size, where HSE06 has 0.53. r²SCAN+rVV10's forces were already small for the vacancy and the saddle, which it left as the potential had relaxed them.", "On the vacancy as the potential had relaxed it, HSE06 found forces of 0.11 eV/Å (rms), and took 1 step, which moved atoms by up to 0.04 Å. On the saddle as the potential had relaxed it, HSE06 found forces of 0.11 eV/Å (rms), and took 1 step, which moved atoms by up to 0.07 Å.", "Of 24 candidate hops, the potential has a finished band for 18. With no correction for the cell's size, it has the limiting hop's top at 0.54 eV. The lowest hops that this calculation left to the potential are one from Cl3 to Cl2, of 3.46 Å, with its top at 0.64 eV; one from Cl3 to Cl2, of 3.65 Å, at 0.65 eV; one from Cl3 to Cl4, of 3.64 Å, at 0.70 eV. Those with no finished band include one from Cl3 to Cl2, of 4.98 Å, whose roughly relaxed middle lies at 0.82 eV.", "HSE06's barrier was sought only for the easiest path. In the semilocal functional, the easiest path takes 0.55 eV, and joining hops into one network in all three directions takes 0.74 eV without a size correction, by a calculation that rests partly on structures which only the potential relaxed.", "To the potential this lattice is squeezed, with a mean pressure of 0.6 GPa, which can shift its own values.", "In the supercell the potential has 0.54 eV for the saddle that limits its own easiest path, and on the same structures, with no atom moved, a second potential, PET-OMat, has 0.52 eV."]}, "run_times": {"this_property": ["HSE06 single point, 31 runs: from 28 s to 82 s (both of those: 47 atoms, 1 k-point, charged cell) on 16 vCPUs (Intel Xeon), summing to 28 min.", "r²SCAN+rVV10 single point, 33 runs: from 15 s to 41 s (both of those: 47 atoms, 1 k-point, charged cell) on 4 vCPUs, summing to 16 min.", "The learned potential PET-MAD, relaxations and nudged elastic bands for a vacancy's hops, then single points of the smaller cell in PET-OMat (47 atoms, at least 18 paths, minima and saddles relaxed again with 287 atoms): 28 min on 16 vCPUs (Intel Xeon).", "The learned potential PET-MAD, finite-difference Hessian to precondition DFT's steps, 8 runs (47 atoms): 20 to 39 s each on 4 vCPUs, summing to 3.9 min.", "Together these used 16 vCPU-hours."]}}